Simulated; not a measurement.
{"formula": "TlCu7S4", "space_group": "P4/n", "property": "relaxed structure and formation energy", "method": {"name": "r²SCAN", "program": "our DFT code", "known_error": "On compounds other than oxides and halides in our tests, it missed measured formation enthalpies by 0.06 eV per atom and volumes by 1.6% on average. Its competing phases and elements may have used any of our builds. Put on one zero, their energies agreed within 0.13 meV per atom in nine of ten, but about one magnetic run in fifty ended in another state."}, "notes": ["The values with spin–orbit coupling rest on a further run, with no atom moved. All the others leave it out. In our tests on six compounds, our DFT code and VASP differed by 0.01 eV per atom on average in the coupling's effect on the formation energy.", "The hull is built from a list of measured and predicted phases of these elements, in the same method. Most of those were relaxed by a learned potential and then loosely by DFT, which in a few left the potential's cell as it was.", "In our tests the cohesive energies of 22 transition metals missed by 0.4 eV per atom on average, and a compound carries its elements' errors in proportion.", "Without spin–orbit coupling, which lowers free atoms of Tl, Pb, Bi and Po, the cohesive energy is too high.", "A label such as Tl1 counts that element's sites, in the structure's order.", "The formation energy is relative to hcp Tl, fcc Cu and orthorhombic S₈.", "r²SCAN puts Cu's and Ag's filled d levels too high, so such a compound's gap is typically 0.6 to 1.1 eV too narrow, and can close."], "structure": {"origin_choice": 2, "cell": {"a": 10.184, "c": 7.612}, "sites": [["Tl", "2c", 0.25, 0.25, 0.1017], ["Tl", "2c", 0.25, 0.25, 0.6064], ["Cu", "4d", 0, 0, 0], ["Cu", "8g", 0.0165, 0.5603, 0.6573], ["Cu", "8g", 0.1036, 0.7163, 0.3999], ["Cu", "8g", 0.1119, 0.7258, 0.8968], ["S", "8g", 0.0153, 0.8104, 0.6434], ["S", "8g", 0.0125, 0.8142, 0.1436]], "relaxed_in": "r²SCAN", "before_relaxation": {"source": "a calculated one from the Materials Project", "space_group": "P4/n", "origin_choice": 2, "cell": {"a": 10.217, "c": 7.578}, "sites": [["Tl", "2c", 0.25, 0.25, 0.1167], ["Tl", "2c", 0.25, 0.25, 0.6218], ["Cu", "4d", 0, 0, 0], ["Cu", "8g", 0.0235, 0.5526, 0.6553], ["Cu", "8g", 0.1099, 0.7175, 0.3871], ["Cu", "8g", 0.1175, 0.7287, 0.8806], ["S", "8g", 0.0097, 0.8119, 0.6311], ["S", "8g", 0.0107, 0.8101, 0.1332]]}}, "values": {"formation_energy_eV_per_atom": -0.235, "energy_above_hull_meV_per_atom": 26, "cohesive_energy_eV_per_atom": 3.66, "band_gap_eV": 0.85, "gap_is_direct": false, "least_direct_gap_eV": 1.08, "density_g_per_cm3": 6.54, "volume_Å3_per_atom": 16.45, "magnetic_order": "none", "formation_energy_with_spin_orbit_eV_per_atom": -0.221, "band_gap_with_spin_orbit_eV": 0.85, "least_direct_gap_with_spin_orbit_eV": 1.04, "dimensions_of_bonding": 3, "is_polar": false, "nearest_neighbours_Å": {"Cu–S": 2.19, "Tl–S": 3.33}, "neighbours": {"Tl1": "8 S (4 at 3.33 and 4 at 3.38 Å), 12 Cu (4 at 3.68, 4 at 3.69 and 4 at 3.80 Å) and 2 Tl at 3.77 and 3.84 Å [TlS₈ cube]", "Tl2": "8 S (4 at 3.35 and 4 at 3.36 Å), 4 Cu at 3.62 Å and 2 Tl at 3.77 and 3.84 Å [TlS₈ cube]", "Cu1": "2 S at 2.19 Å (180° apart) and 4 Cu (2 at 2.68 and 2 at 2.69 Å)", "Cu2": "3 S (1 at 2.24, 1 at 2.35 and 1 at 2.55 Å) and 5 Cu at 2.67 to 2.79 Å [1 more S at 2.92 Å]", "Cu3": "3 S (1 at 2.25, 1 at 2.27 and 1 at 2.38 Å), 8 Cu at 2.65 to 3.12 Å and 1 Tl at 3.62 Å", "Cu4": "3 S (2 at 2.32 and 1 at 2.33 Å) and 5 Cu at 2.56 to 2.86 Å", "S1 and S2": "5 Cu at 2.19 to 2.55 Å and 2 Tl at 3.33 to 3.38 Å"}, "lowest_mixture_of_other_formulas": [{"formula": "Tl3Cu8S6", "space_group": "C2/m", "share_of_atoms": 0.472, "formation_energy_eV_per_atom": -0.317, "structure_is_by_analogy": true}, {"formula": "Cu3S2", "space_group": "P-42_1m", "share_of_atoms": 0.417, "formation_energy_eV_per_atom": -0.267, "structure_is_by_analogy": true}, {"formula": "Cu", "share_of_atoms": 0.111}], "energy_above_that_mixture_meV_per_atom": 26}, "notes_on_the_results": {"notes": ["DFT reaches this structure both by itself and after a learned potential has taken the relaxation's first steps. No distortion of lower symmetry was looked for, except any that an order of spins or orbitals brings, so the crystal may be unstable against one.", "Through its 8 S, each Tl shares faces with 2 Tl, edges with 8 Cu, and corners with 24 Cu. Through its 2 to 3 S, each Cu shares edges with 0 to 2 Tl and 0 to 1 Cu, and corners with 2 to 4 Tl and 8 to 12 Cu (Cu–S–Cu 67 to 159°).", "Another structure of this formula, one from the Materials Project in space group P1, lies 1 meV per atom below the crystal, which counts as a tie, and has nearly the same volume.", "The relaxed crystal is itself among the listed phases, one from the Materials Project, and the Materials Project or the COD lists a sample in its space group.", "No moments survive from a start with parallel spins.", "The band gap is indirect, from Γ to Z. The least direct gap lies at Z."]}, "run_times": {"relaxation_and_ground_state": ["The learned potential PET-MAD, first guess at the structure, which DFT may not use (48 atoms): 17 s on 4 vCPUs (AMD EPYC).", "Our DFT code, r²SCAN single point, 2 runs (48 atoms, 3×3×3 k-mesh, spin-polarised): 12 to 19 s each on 16 vCPUs.", "Our DFT code, r²SCAN single point (48 atoms, 8 k-points): 26 s on 4 vCPUs (Intel Xeon).", "Our DFT code, r²SCAN relaxation, 4 runs (48 atoms): from 16 s (3×3×3 k-mesh, 3 steps) to 57 s (24 k-points, 12 steps) on 16 vCPUs, summing to 1.9 min.", "Our DFT code, r²SCAN single point with band energies, 3 runs (48 atoms, 3×3×3 k-mesh): from 12 s (bands at 16 k-points) to 29 s (bands at 34 k-points) on 16 vCPUs, summing to 59 s.", "Our DFT code, r²SCAN+SOC single point with band energies (48 atoms, 8 k-points, bands at 10 k-points): 99 s on 16 vCPUs (Intel Xeon).", "Together these used 84 vCPU-minutes."]}}